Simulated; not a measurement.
{"formula": "RbLi2BiCl6", "space_group": "R-3", "property": "effective masses", "method": {"name": "r²SCAN+rVV10 without spin–orbit coupling or phonons, as the bare bands' conductivity masses, averaged over each edge's carriers at 300 K", "program": "The DFT code and BoltzTraP2 26.3.1"}, "notes": ["A carrier's mass is the harmonic mean over directions.", "The distance to the next band is the least at one k-point, among the states within 0.1 eV of the edge.", "Spin–orbit coupling on its heavy atoms can change the masses markedly.", "Coordinates of k are in the reciprocal axes of the conventional cell.", "The remaining notes are on the crystal's structure and ground state.", "Without spin–orbit coupling, the gap in r²SCAN+rVV10 of a compound of Pb, Bi or Po can be far wider than the real one, as it is in PbTe and Bi₂Te₃.", "With spin–orbit coupling a gap in r²SCAN+rVV10 is usually too narrow, so it needn't be nearer the real one than the gap without."], "caution": "Some of these results are doubtful; see the notes after them.", "values": {"electron_mass_mₑ": 1.3, "electron_masses_by_direction_mₑ": {"in the ab plane": 0.89, "along c": 8.4}, "electron_density_of_states_mass_mₑ": 1.6, "effective_density_of_conduction_states_at_300_K_per_cm3": 4.8e+19, "conduction_bottom_at": "zone-boundary point k = (0, 0, 1.5)", "distance_to_the_next_conduction_band_eV": 0.61, "hole_mass_mₑ": 4.2, "hole_masses_by_direction_mₑ": {"in the ab plane": 2.9, "along c": 30}, "hole_density_of_states_mass_mₑ": 12, "effective_density_of_valence_states_at_300_K_per_cm3": 1e+21, "valence_top_at": "near k = (0, 0.19, 1.48)", "distance_to_the_next_valence_band_eV": 0.68}, "structure": {"cell": {"a": 6.576, "c": 23.436}, "sites": [["Rb", "3a", 0, 0, 0], ["Li", "6c", 0, 0, 0.171], ["Bi", "3b", 0, 0, 0.5], ["Cl", "18f", 0.0018, 0.349, 0.438]], "relaxed_in": "r²SCAN+rVV10", "starting_structure": "a calculated one from the Alexandria database"}, "ground_state": {"method": "r²SCAN+rVV10", "program": "dft", "energy_above_hull_meV_per_atom": 35, "magnetic_order": "none"}, "notes_on_the_results": {"on_the_method": {"known_error": "We have no test on bands as narrow as its holes', whose masses depend strongly on the functional, and whose real carriers often hop as small polarons."}}, "run_times": {"this_property": ["r²SCAN+rVV10 single point with band energies, 2 runs (10 atoms, 36 k-points): 9 s (bands at 1 k-point) and 14 s (bands at 35 k-points) on 4 vCPUs (Intel Xeon).", "r²SCAN+rVV10 single point with band energies, 4 runs (10 atoms, 36 k-points): from 7 s (bands at 254 k-points) to 18 s (bands at 266 k-points) on 16 vCPUs (AMD EPYC), summing to 51 s.", "BoltzTraP2, band interpolation and Boltzmann transport (10 atoms, 2 bands, 523 irreducible k-points): 3 s on 4 vCPUs (Intel Xeon).", "Together these used 15 vCPU-minutes."]}}